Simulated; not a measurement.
{"formula": "SnN7H16Se3", "space_group": "P-1", "property": "relaxed structure and formation energy", "method": {"name": "r²SCAN+rVV10", "program": "dft", "known_error": "On molecular and organic crystals with hydrogen in our tests, none with a Hubbard U, it put 14 formation energies 0.1 eV per atom below their measured enthalpies, and made volumes 5% too small, on average. Its competing phases and elements may have used any of our builds. Put on one zero, their energies agreed within 0.13 meV per atom in nine of ten, but about one magnetic run in fifty ended in another state."}, "notes": ["The values with spin–orbit coupling rest on a further run, with no atom moved. All the others leave it out.", "The hull is built from a list of measured and predicted phases of these elements, in the same method. Most of those were relaxed by a learned potential and then loosely by DFT, which in a few left the potential's cell as it was.", "The formation energy leaves out zero-point energy, which matters with so much hydrogen, and in our tests those of compounds rich in N–H bonds lay 0.06 to 0.19 eV per atom below their measured enthalpies.", "The cohesive energy is relative to free atoms, and not to free molecules.", "A label such as N1 counts that element's sites, in the structure's order.", "Our list of phases has no other structure of this formula, so none was compared.", "In a crystal of molecules, the gap in r²SCAN+rVV10 was typically 35 to 45% narrower than by G₀W₀ in our tests."], "values": {"formation_energy_eV_per_atom": -0.205, "energy_above_hull_meV_per_atom": 138, "cohesive_energy_eV_per_atom": 3.26, "band_gap_eV": 2.06, "gap_is_direct": false, "least_direct_gap_eV": 2.17, "density_g_per_cm3": 2.71, "volume_Å3_per_atom": 10.65, "magnetic_order": "none", "formation_energy_with_spin_orbit_eV_per_atom": -0.205, "band_gap_with_spin_orbit_eV": 2.04, "least_direct_gap_with_spin_orbit_eV": 2.16, "dimensions_of_bonding": 0, "is_polar": false, "nearest_neighbours_Å": {"N–H": 1.02, "H–Se": 2.33, "Sn–Se": 2.48}, "neighbours": {"Sn": "4 Se (2 at 2.48 and 2 at 2.61 Å) [SnSe₄ tetrahedron, angles 96 to 116°]", "N1, N2, N3, N5 and N6": "2 H at 1.02 to 1.03 Å (104 to 109° apart) and 1 N at 1.44 to 1.47 Å", "N4 and N7": "3 H at 1.03 to 1.07 Å and 1 N at 1.44 Å", "H1, H3 and H13": "1 N at 1.02 Å, facing 1 Se at 2.78 to 2.93 Å (N–H···Se 141 to 171°)", "H2 and H10": "1 N at 1.02 Å, facing 1 N at 2.26 to 2.38 Å (N–H···N 144 to 154°)", "H4, H5, H12 and H16": "1 N at 1.02 to 1.04 Å, facing 1 Se at 2.33 to 2.48 Å (N–H···Se 151 to 175°)", "H6 and H9": "1 N at 1.07 Å, facing 1 N at 1.72 to 1.74 Å (N–H···N 168 to 176°)", "H7, H14 and H15": "1 N at 1.02 to 1.03 Å, facing 1 Se at 2.59 to 2.69 Å (N–H···Se 125 to 151°)", "H8": "1 N at 1.02 Å, facing 1 Se at 3.11 Å (N–H···Se 129°, beyond van der Waals contact)", "H11": "1 N at 1.06 Å, facing 1 N at 1.80 Å (N–H···N 164°)", "Se1": "2 Sn at 2.61 Å (84° apart)", "Se2": "2 H at 2.47 and 2.48 Å (bonded to other atoms) and 1 Sn at 2.48 Å", "Se3": "1 H at 2.33 Å (bonded to another atom) and 1 Sn at 2.48 Å"}, "shortest_distances_of_other_pairs_Å": {"Sn–Sn": 3.48}, "lowest_mixture_of_other_formulas": [{"formula": "NH3", "space_group": "P2_13", "share_of_atoms": 0.711, "formation_energy_eV_per_atom": -0.365, "structure_is_from": "the Materials Project"}, {"formula": "SnSe2", "space_group": "P-3m1", "share_of_atoms": 0.111, "formation_energy_eV_per_atom": -0.443, "structure_is_from": "the Materials Project"}, {"formula": "(NH4)2Se5", "space_group": "P2_1/c", "share_of_atoms": 0.111, "formation_energy_eV_per_atom": -0.278, "structure_is_by_analogy": true}, {"formula": "N2", "space_group": "P4_2/mnm", "share_of_atoms": 0.067, "formation_energy_eV_per_atom": -0.047, "structure_is_from": "the Materials Project"}], "energy_above_that_mixture_meV_per_atom": 138}, "measured": ["Measured at 293 K: a = 6.648 Å, b = 9.547 Å, c = 9.883 Å, α = 94.11°, β = 99.43° and γ = 104.14° (Mitzi, Inorganic Chemistry, 2005; COD 1100972). The relaxed volume is 3.5% smaller. In the measured cell, the relaxed fractional coordinates put every atom but H within 0.10 Å of its measured place, and every H within 0.35 Å. A measured place of H is often rough, above all where it was found with X-rays, which hardly see H and put it too near the atom that it is bonded to.", "Measured on Sn2Se6(N2H4)3(N2H5)4 (triclinic): density 2.618 g/cm³ (calculated from X-ray cell).", "Measured: volume 11.04 Å³/atom (293 K, diffraction)."], "structure": {"cell": {"a": 6.579, "b": 9.456, "c": 9.695, "alpha": 93.82, "beta": 99.13, "gamma": 103.73}, "sites": [["Sn", "2i", 0.1971, 0.1152, 0.1269], ["N", "2i", 0.0359, 0.6221, 0.213], ["N", "2i", 0.0646, 0.5322, 0.8197], ["N", "2i", 0.068, 0.7503, 0.5322], ["N", "2i", 0.227, 0.6927, 0.6136], ["N", "2i", 0.3736, 0.2347, 0.6878], ["N", "2i", 0.3856, 0.4863, 0.4736], ["N", "2i", 0.4614, 0.7571, 0.193], ["H", "2i", 0.0313, 0.3234, 0.8624], ["H", "2i", -0.0039, 0.6549, 0.3052], ["H", "2i", 0.0027, 0.8046, 0.6013], ["H", "2i", 0.0321, 0.4234, 0.1276], ["H", "2i", 0.1475, 0.8308, 0.4801], ["H", "2i", 0.158, 0.6317, 0.6911], ["H", "2i", 0.2082, 0.5462, 0.8847], ["H", "2i", 0.2417, 0.1645, 0.7101], ["H", "2i", 0.2788, 0.6185, 0.5476], ["H", "2i", 0.3177, 0.3922, 0.5123], ["H", "2i", 0.3133, 0.6917, 0.209], ["H", "2i", 0.3595, 0.7744, 0.6603], ["H", "2i", 0.3665, 0.4599, 0.3674], ["H", "2i", 0.4132, 0.1789, 0.606], ["H", "2i", 0.438, 0.8588, 0.1751], ["H", "2i", 0.4957, 0.2884, 0.8956], ["Se", "2i", 0.2157, 0.9297, 0.921], ["Se", "2i", 0.3161, 0.0351, 0.3574], ["Se", "2i", 0.37, 0.3689, 0.0898]], "relaxed_in": "r²SCAN+rVV10", "before_relaxation": {"source": "a measured one from the Crystallography Open Database", "space_group": "P-1", "cell": {"a": 6.648, "b": 9.547, "c": 9.883, "alpha": 94.11, "beta": 99.43, "gamma": 104.14}, "sites": [["Sn", "2i", 0.1963, 0.115, 0.1261], ["N", "2i", 0.0422, 0.6247, 0.2112], ["N", "2i", 0.0585, 0.5286, 0.8177], ["N", "2i", 0.0811, 0.7511, 0.5383], ["N", "2i", 0.2306, 0.6886, 0.6174], ["N", "2i", 0.3657, 0.2272, 0.691], ["N", "2i", 0.387, 0.4868, 0.473], ["N", "2i", 0.4705, 0.7634, 0.1932], ["H", "2i", 0.004, 0.338, 0.848], ["H", "2i", 0.014, 0.666, 0.286], ["H", "2i", 0.03, 0.794, 0.589], ["H", "2i", 0.049, 0.441, 0.132], ["H", "2i", 0.16, 0.801, 0.494], ["H", "2i", 0.174, 0.638, 0.686], ["H", "2i", 0.184, 0.554, 0.869], ["H", "2i", 0.248, 0.164, 0.702], ["H", "2i", 0.271, 0.616, 0.561], ["H", "2i", 0.333, 0.382, 0.501], ["H", "2i", 0.338, 0.707, 0.202], ["H", "2i", 0.338, 0.76, 0.664], ["H", "2i", 0.365, 0.459, 0.382], ["H", "2i", 0.393, 0.18, 0.625], ["H", "2i", 0.431, 0.847, 0.193], ["H", "2i", 0.499, 0.282, 0.88], ["Se", "2i", 0.2108, 0.9287, 0.9264], ["Se", "2i", 0.311, 0.0386, 0.3526], ["Se", "2i", 0.3715, 0.3639, 0.0885]]}}, "notes_on_the_results": {"notes": ["DFT reaches this structure both by itself and after a learned potential has taken the relaxation's first steps. No distortion of lower symmetry was looked for, except any that an order of spins or orbitals brings, so the crystal may be unstable against one.", "Through its 4 Se, Sn shares an edge with 1 Sn. That count leaves out N.", "The strongest bonds, judged by their lengths, form separate Sn₂Se₆, N₂H₅ and N₂H₄ groups, and the shortest contact between those is N–H at 1.72 Å. Between atoms other than H it is N–N at 2.78 Å.", "The formation energy is relative to grey Sn, N₂ molecules, H₂ molecules and trigonal Se.", "The relaxed crystal is itself among the listed phases, one from the Materials Project, and the Materials Project or the COD lists a sample in its space group.", "No moments survive from a start with parallel spins.", "The band gap is indirect, from the zone-boundary point k = (0, 0.5, 0) to the zone-boundary point k = (0.5, 0, 0). The least direct gap lies at the zone-boundary point k = (0.5, 0, 0). Here k is in the reciprocal axes of the conventional cell."]}, "run_times": {"relaxation_and_ground_state": ["The learned potential PET-MAD, first guess at the structure, which DFT may not use (54 atoms): 23 s on 4 vCPUs (AMD EPYC).", "r²SCAN+rVV10 single point, 3 runs (54 atoms): from 9 s to 21 s (both of those: 20 k-points, spin-polarised) on 16 vCPUs, summing to 41 s.", "r²SCAN+rVV10 relaxation, 4 runs (54 atoms): from 17 s (12 k-points, 5 steps) to 57 s (72 k-points, 2 steps) on 16 vCPUs, summing to 2.0 min.", "r²SCAN+rVV10 single point with band energies, 2 runs (54 atoms, 20 k-points): 9 s (bands at 30 k-points) and 44 s (bands at 84 k-points) on 16 vCPUs.", "r²SCAN+rVV10+SOC single point with band energies (54 atoms, 12 k-points, bands at 13 k-points): 15 s on 16 vCPUs (AMD EPYC).", "Together these used 63 vCPU-minutes."]}}